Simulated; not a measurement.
{"formula": "Ba2Si", "space_group": "Pnma", "property": "point defect", "of": {"defect": "interstitial Si"}, "method": {"name": "HSE06 supercell at one k-point, with the atoms held where r²SCAN left them after a search in PBEsol, and corrected for its size", "program": "VASP 6.6.1, with our DFT code for the band gap and the permittivities, our DFT code for the step to the valence-band top, and pydefect 0.10.1 for the correction", "known_error": "This sort of defect wasn't checked systematically, but donors' levels deeper than 0.1 eV were 0.3 eV from measured ones on average, and anion vacancies' 0.5 eV. Any check of this hybrid's levels against measurement, here or in the notes, used r²SCAN's step from the supercell's highest filled level to the valence-band top. None was repeated with the hybrid's own step, which is used here. That step is calculated in our DFT code, and is taken to be the same in VASP."}, "notes": ["Charges from +4 to 0 were calculated, in a supercell of 48 atoms whose images lie 13.2 Å apart. There, at one mean-value k-point, away from Γ, VASP relaxed 22 defect structures with PBEsol, and then, with r²SCAN, the best at each charge that the defect held. A relaxation stops, often at its first step in the second functional, once it is predicted to gain under 4 meV more in the first or 8 meV in the second, and that gain is counted. One that runs out of steps may have up to 50 meV left. The size correction (after Kumagai and Oba) uses a static permittivity of 26 to 39 by axis, from our DFT code's perturbation theory with r²SCAN. That functional gives this crystal a direct gap of only 0.16 eV, so the permittivity is a rough one, from a coarse k-mesh that avoids the points of high symmetry.", "Each charge's spin was chosen at a k-point that splits degenerate levels, and in PBEsol unless another came close there, so a higher one may be the true one. Only its likeliest places were calculated, so a lower one may have been missed. Only the nearest neighbours are listed, so longer bonds may be left out."], "caution": "Some of these results are doubtful; see the notes after them.", "values": {"host_band_gap_eV": 0.3, "stable_charges": [2, 1, 0], "further_charges_may_be_stable": true, "transition_levels": [{"charges": "+2/+1", "above_valence_band_eV": 0.06, "below_conduction_band_eV": 0.24}, {"charges": "+1/0", "above_valence_band_eV": null, "below_conduction_band_eV": null}]}, "structure": {"cell": {"a": 8.465, "b": 5.411, "c": 10.121}, "sites": [["Ba", "4c", 0.0189, 0.25, 0.1715], ["Ba", "4c", 0.1464, 0.25, 0.5835], ["Si", "4c", 0.2492, 0.25, 0.9003]], "relaxed_in": "r²SCAN", "starting_structure": "a calculated one from the Materials Project"}, "ground_state": {"method": "r²SCAN", "program": "our DFT code", "energy_above_hull_meV_per_atom": 0, "magnetic_order": "none"}, "notes_on_the_results": {"notes": ["VASP then ran HSE06 on three of the defect's structures and on the perfect cell, with the atoms held. Those are the states that were stable in r²SCAN or might become so, and the hybrid hasn't tested any other charge. The valence-band top is the perfect cell's highest level, moved by HSE06's own step from its k-point to the true top, and the gap of 0.3 eV is HSE06's by our DFT code. The step from the perfect cell's highest filled level to the valence-band top is 0.38 eV, by two HSE06 runs in our DFT code on r²SCAN's structures: the perfect supercell at its one k-point, and the crystal's own cell on a k-mesh. Having only one k-point shifts that level, usually downwards through the exact exchange, and counting the step from it cancels that error.", "As the Fermi level rises through the gap, the defect's charge goes from +2 to +1, then 0. (+2/+1) lies 0.06 eV above the valence-band top and 0.24 eV below the conduction-band bottom. (+1/0) isn't settled: at a charge of 0, a further electron may well be held like the one before it, but this method can't show by how much. It isn't known whether the defect can turn negative.", "Counting from the valence-band top, the study from r²SCAN's energies, in the same gap, has (+2/+1) at 0.13 eV; (+1/0) not settled.", "At a charge of +2, it has 2 Si at 2.32 to 2.38 Å. At a charge of +1, with one unpaired electron, it has 2 Si at 2.35 to 2.41 Å.", "That near the valence-band top, and at so high a charge, (+2/+1) may not lie in the gap at all, given the error of the correction for the cell's size. Not every starting structure settled in the search for a distortion that traps an electron at a charge of +2, so a lower state at a charge of +1 may have been missed.", "These further numbers aren't settled. By HSE06's own states, at +2, +1 and 0, (+1/0) lies 0.01 eV inside the conduction band. The energy of so spread an electron depends on the cell. At its one k-point, the perfect crystal's lowest empty level lies 0.38 eV above the conduction-band bottom, and the electron gains up to 0.07 eV by exchange with itself.", "The remaining notes are on the crystal's structure and ground state.", "In r²SCAN, a gap as narrow as this crystal's is often half the real one, or less."]}, "run_times": {"this_property": ["Our DFT code, r²SCAN single point, 2 runs (12 atoms): 10 s (24 k-points) and 18 s (90 k-points) on 4 vCPUs (Intel Xeon).", "Our DFT code, HSE06 single point with band energies, 2 runs (12 atoms, 32 k-points): 69 s (bands at 2 k-points) and 92 s (bands at 4 k-points) on 32 vCPUs (Intel Xeon).", "Our DFT code, r²SCAN single point with band energies (12 atoms, 54 k-points, bands at 4 k-points): 15 s on 4 vCPUs (Intel Xeon).", "Our DFT code, r²SCAN DFPT permittivity and Born charges with their ground state (12 atoms, 24 k-points): 3.1 min on 16 vCPUs (Intel Xeon).", "Our DFT code, r²SCAN DFPT Γ-point phonons with their ground state (12 atoms, 24 k-points): 5.2 min on 16 vCPUs (Intel Xeon).", "pydefect, finite-size charge corrections, 19 runs: 1 to 3 s each on 4 vCPUs, summing to 41 s.", "Our DFT code, HSE06 single point of the perfect supercell for the step to the valence-band top (48 atoms, 1 k-point): 48 s on 16 vCPUs (Intel Xeon).", "Our DFT code, HSE06 single point with band edges for the step to the valence-band top (12 atoms, 45 k-points): 67 s on 16 vCPUs (Intel Xeon).", "Its runs, timed or not, include those on the perfect crystal, and the semilocal search for the defect's structures."]}}